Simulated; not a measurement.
{"material": "amorphous SiO₂/largely crystalline HfO₂ with an oxide layer of 75% Nb and 25% Th", "family": "dipole layers between amorphous silica and largely crystalline hafnia", "design": {"dopant": "Nb", "codopant": "Th", "share": 25}, "added_cations_1e14_per_cm2": {"Nb": 5.44, "Th": 1.81}, "method": "Learned potentials made this structure. NEP89 quenched the two films, and PET-MAD relaxed them, and then, with every mass set to 25 u, melted the middle of the stack at 5000 K, held it at 3200 K for 4.5 ps, cooled it to 1400 K in 9 ps and then to 100 K, and relaxed it. r²SCAN at 500 eV (PAW, Γ point, dipole correction) then relaxed it for up to 12 steps, towards 0.12 eV/Å. Atoms tagged 0 stayed where the potentials put them, and those tagged 2 moved as one body. The undoped stacks' and crystalline oxides' values were calculated beforehand in the DFT code, with the same PAW files. A threshold shift is the vacuum step of a blank, which is the same stack with a layer of HfO₂, less this stack's.", "check_against_measurements": "This method missed its check: for six elements, differences between mean shifts were 0.32 V off, where 0.25 was allowed and predicting no change gives 0.44. That supports a large change's direction, and not its size. The other quantities are unchecked. No measured shift was compared for Nb. No measured shift was compared for Th.", "limits": "There is no silicon channel, gate metal or fixed charge, and the layer was put at the interface by hand. The potentials have no explicit long-range electrostatics. PET-MAD's energies favour large dipoles more than r²SCAN's do, so it probably exaggerates differences between layers. The slab's free faces can set its gap. The melt's height is fixed by an assumed volume for each oxide, which the added thickness mostly repeats.", "note": "This is one small glass. Its step scatters from glass to glass by 0.6 to 1.2 V, depending on the layer, so only the mean of many is a prediction. A state's shares are as the DFT code divides it among the atoms, and another division would give other shares.", "zero_of_the_shifts": "The blank only adds HfO₂ to HfO₂, which should shift nothing, yet its vacuum step lies 0.26 ± 0.05 V from that of the stack with no layer, for an unknown cause. So the zero of these shifts is unsure by about that much, and those from the blank were mostly more negative than the measured ones. This layer's mean shift is negative from the blank and positive from the stack with no layer, so the calculation doesn't show which way it moves a threshold.", "threshold_shift_of_all_cells_V": {"mean": -0.131, "standard_error": 0.058, "cells": 126, "mean_from_the_stack_with_no_layer": 0.15}, "r2SCAN": {"vacuum_step_hafnia_less_silica_eV": -2.922, "slab_gap_eV": 2.06, "highest_filled_state_shares": {"O": 0.95, "Si": 0.03, "Hf": 0.0, "Th": 0.0, "Nb": 0.02}, "lowest_empty_state_shares": {"O": 0.33, "Si": 0.0, "Hf": 0.05, "Th": 0.0, "Nb": 0.61}, "threshold_shift_V": 1.947, "largest_force_left_eV_per_angstrom": 0.105, "dopants": {"Nb": {"effective_coordination_number": 5.3, "oxygen_bond_angstrom": 1.963, "share_of_its_oxygens_on_Si": 0.24, "share_of_its_oxygens_on_Hf": 0.62}, "Th": {"effective_coordination_number": 4.95, "oxygen_bond_angstrom": 2.294, "share_of_its_oxygens_on_Si": 0.36, "share_of_its_oxygens_on_Hf": 0.55}}, "Si_O_Si_bridges": 43, "oxygens_on_one_Si": 11, "O_O_bonds": 0}, "structure_from_the_learned_potentials": {"cell_angstrom": [10.5, 10.5, 30.0], "elements": "O O O O O O Si O Si Si Si O O O O O Si Si Si O O O O O O Si Si Si O O O Si O O O O Si O O O O Si O O O O Si Si O O Si Si O O Si O O O O O Si Si Si Si O O O Si O O O Si O O Hf O O Hf O Hf O O O Hf O Hf O O O O Hf O Hf Hf Hf Hf O O O O O O Hf O O O Hf O Hf O O O O Hf O O Hf Hf O O O Hf O O Hf O Hf O O O Hf Hf O O O Hf Hf O O O O Hf O O Th Nb Nb O O O Th O O O O O Nb O O Nb O O Nb O O Nb O O O O O", "tags": "101110011011010001010010011000100001011110010000100011110011111001010101211122122221221112212111211211222111121122221212211221122111221221112221111111111111111111111111111", "positions_angstrom": [[7.834, 2.365, 10.14], [5.072, 6.774, 6.565], [5.643, 6.3, 10.117], [7.303, 4.282, 11.257], [3.351, 4.656, 17.456], [7.881, 7.636, 6.227], [1.552, 8.604, 6.57], [6.767, 8.657, 11.079], [4.135, 5.818, 9.869], [4.148, 9.952, 6.402], [7.722, 10.003, 11.186], [3.326, 7.106, 10.492], [2.979, 3.093, 6.472], [2.886, 2.382, 12.131], [3.766, 5.393, 8.294], [9.77, 1.144, 8.659], [4.413, 2.364, 6.703], [3.766, 9.534, 14.278], [8.202, 1.289, 9.063], [3.786, 4.488, 10.724], [1.189, 4.68, 8.054], [5.832, 3.13, 6.395], [1.232, 0.406, 12.02], [2.469, 7.542, 7.434], [9.342, 5.638, 5.506], [1.977, 4.341, 16.627], [2.813, 0.789, 11.862], [9.357, 4.074, 5.953], [6.7, 7.83, 8.419], [0.802, 9.751, 7.433], [0.964, 6.624, 9.986], [0.252, 5.694, 8.915], [4.373, 0.968, 5.855], [9.897, 6.681, 7.914], [2.63, 5.498, 5.971], [8.174, 6.64, 10.498], [3.447, 0.871, 8.856], [7.574, 0.597, 16.645], [0.568, 9.705, 9.873], [5.426, 2.661, 11.734], [9.265, 5.089, 12.621], [7.42, 2.819, 6.675], [1.883, 1.278, 8.673], [4.057, 4.3, 13.393], [0.444, 3.66, 5.865], [4.423, 2.023, 8.292], [1.805, 4.212, 6.597], [0.62, 0.262, 8.673], [4.674, 5.838, 15.151], [3.784, 10.035, 7.995], [9.432, 7.019, 6.374], [6.34, 7.835, 6.841], [3.449, 7.958, 14.004], [9.776, 4.782, 9.907], [6.825, 7.404, 10.009], [2.398, 2.893, 15.945], [8.34, 2.939, 5.267], [7.462, 1.465, 7.608], [5.29, 9.767, 14.894], [3.551, 0.51, 10.435], [4.072, 3.479, 11.951], [8.627, 5.157, 11.025], [1.874, 7.042, 11.224], [3.541, 6.37, 7.02], [8.438, 3.956, 7.351], [7.845, 10.312, 9.594], [2.795, 9.296, 5.697], [7.07, 2.56, 11.619], [5.598, 9.187, 6.277], [9.255, 9.663, 11.788], [0.24, 7.899, 5.83], [0.343, 9.65, 11.458], [7.76, 3.072, 22.715], [3.669, 6.879, 19.118], [2.352, 6.749, 20.667], [4.873, 1.01, 17.244], [7.759, 10.073, 22.715], [3.921, 1.318, 23.212], [8.708, 6.709, 18.977], [1.256, 6.567, 24.307], [7.804, 1.32, 24.672], [10.288, 6.569, 22.913], [10.287, 3.069, 22.915], [7.511, 3.05, 20.52], [2.551, 4.818, 24.683], [1.256, 3.067, 24.308], [1.176, 1.247, 21.129], [0.962, 10.056, 19.038], [1.185, 8.432, 20.946], [7.803, 4.819, 24.67], [6.511, 3.066, 24.302], [3.834, 10.099, 19.217], [9.173, 4.818, 23.2], [2.473, 2.925, 20.535], [4.74, 5.115, 18.979], [7.592, 10.088, 20.592], [0.11, 1.317, 24.728], [0.655, 4.408, 17.48], [9.472, 3.304, 15.368], [5.364, 1.316, 24.733], [8.994, 2.949, 19.105], [3.74, 1.28, 21.025], [1.257, 10.066, 24.308], [0.109, 4.819, 24.729], [2.51, 6.571, 22.726], [6.66, 2.414, 18.631], [9.98, 4.872, 19.029], [8.792, 4.872, 20.958], [8.287, 2.633, 17.054], [10.286, 10.067, 22.916], [8.888, 1.301, 21.053], [6.17, 6.834, 18.918], [5.034, 10.067, 22.92], [6.51, 6.566, 24.301], [2.551, 1.321, 24.684], [5.363, 8.316, 24.733], [2.311, 10.152, 20.625], [9.174, 1.318, 23.2], [3.705, 8.373, 21.062], [2.508, 3.072, 22.725], [7.761, 6.571, 22.715], [7.47, 6.537, 20.584], [8.96, 10.044, 19.087], [2.551, 8.32, 24.682], [3.923, 8.317, 23.21], [6.317, 8.38, 20.823], [10.24, 8.311, 19.472], [5.363, 4.817, 24.733], [7.803, 8.319, 24.669], [6.282, 4.748, 20.408], [10.413, 1.474, 19.566], [7.418, 6.302, 17.087], [0.109, 8.316, 24.73], [5.034, 3.067, 22.92], [3.326, 4.885, 20.889], [6.51, 10.066, 24.302], [9.174, 8.317, 23.199], [7.674, 5.701, 15.16], [5.885, 4.979, 17.335], [8.862, 8.307, 21.05], [5.035, 6.566, 22.918], [3.921, 4.817, 23.211], [2.508, 10.073, 22.726], [10.128, 8.305, 17.458], [4.868, 3.692, 15.702], [8.454, 4.236, 14.154], [4.963, 8.454, 19.4], [6.329, 1.296, 20.804], [10.316, 10.202, 15.598], [2.108, 6.021, 12.474], [1.694, 0.84, 16.75], [1.174, 8.327, 11.926], [7.656, 2.872, 13.186], [9.955, 1.302, 17.471], [7.543, 8.532, 16.655], [2.794, 10.06, 15.449], [5.948, 9.93, 16.632], [6.278, 10.032, 18.942], [8.504, 4.703, 17.523], [3.166, 6.084, 14.085], [7.14, 0.804, 11.929], [1.933, 1.885, 18.74], [9.16, 9.808, 16.903], [4.925, 8.569, 17.407], [4.268, 3.068, 19.318], [5.073, 1.333, 19.246], [3.64, 10.415, 12.948], [6.879, 3.088, 15.677], [1.949, 5.407, 15.348], [0.652, 3.609, 20.157], [0.751, 6.418, 19.528]]}, "structure_after_r2SCAN": {"cell_angstrom": [10.5, 10.5, 30.0], "elements": "O O O O O O Si O Si Si Si O O O O O Si Si Si O O O O O O Si Si Si O O O Si O O O O Si O O O O Si O O O O Si Si O O Si Si O O Si O O O O O Si Si Si Si O O O Si O O O Si O O Hf O O Hf O Hf O O O Hf O Hf O O O O Hf O Hf Hf Hf Hf O O O O O O Hf O O O Hf O Hf O O O O Hf O O Hf Hf O O O Hf O O Hf O Hf O O O Hf Hf O O O Hf Hf O O O O Hf O O Th Nb Nb O O O Th O O O O O Nb O O Nb O O Nb O O Nb O O O O O", "tags": "101110011011010001010010011000100001011110010000100011110011111001010101211122122221221112212111211211222111121122221212211221122111221221112221111111111111111111111111111", "positions_angstrom": [[7.817, 2.392, 10.116], [5.072, 6.774, 6.565], [5.68, 6.304, 10.132], [7.387, 4.307, 11.362], [3.745, 4.749, 17.276], [7.881, 7.636, 6.227], [1.552, 8.604, 6.57], [6.828, 8.636, 11.091], [4.182, 5.819, 9.838], [4.148, 9.952, 6.402], [7.779, 9.98, 11.192], [3.338, 7.088, 10.443], [2.979, 3.093, 6.472], [2.958, 2.455, 12.096], [3.766, 5.393, 8.294], [9.77, 1.144, 8.659], [4.413, 2.364, 6.703], [4.099, 9.584, 14.161], [8.202, 1.289, 9.063], [3.923, 4.449, 10.66], [1.189, 4.68, 8.054], [5.832, 3.13, 6.395], [1.319, 0.418, 12.062], [2.469, 7.542, 7.434], [9.342, 5.638, 5.506], [2.387, 4.443, 16.43], [2.879, 0.855, 11.858], [9.357, 4.074, 5.953], [6.7, 7.83, 8.419], [0.802, 9.751, 7.433], [0.931, 6.608, 10.023], [0.252, 5.694, 8.915], [4.373, 0.968, 5.855], [9.897, 6.681, 7.914], [2.63, 5.498, 5.971], [8.217, 6.64, 10.446], [3.447, 0.871, 8.856], [8.011, 0.676, 16.362], [0.605, 9.738, 9.899], [5.567, 2.696, 11.952], [9.49, 5.157, 12.472], [7.42, 2.819, 6.675], [1.883, 1.278, 8.673], [4.178, 4.415, 13.303], [0.444, 3.66, 5.865], [4.423, 2.023, 8.292], [1.805, 4.212, 6.597], [0.62, 0.262, 8.673], [4.971, 5.982, 14.958], [3.784, 10.035, 7.995], [9.432, 7.019, 6.374], [6.34, 7.835, 6.841], [3.779, 8.065, 13.698], [9.773, 4.734, 9.836], [6.859, 7.404, 9.994], [2.846, 3.036, 15.683], [8.34, 2.939, 5.267], [7.462, 1.465, 7.608], [5.686, 9.802, 14.63], [3.591, 0.53, 10.437], [4.182, 3.505, 11.924], [8.691, 5.171, 10.973], [1.901, 7.044, 11.206], [3.541, 6.37, 7.02], [8.438, 3.956, 7.351], [7.881, 10.31, 9.608], [2.795, 9.296, 5.697], [7.197, 2.528, 11.645], [5.598, 9.187, 6.277], [9.316, 9.683, 11.814], [0.24, 7.899, 5.83], [0.409, 9.673, 11.482], [8.184, 3.165, 22.421], [4.116, 6.985, 18.841], [2.794, 6.838, 20.362], [5.326, 1.077, 16.968], [8.183, 10.166, 22.422], [4.345, 1.411, 22.918], [9.173, 6.841, 18.705], [1.68, 6.66, 24.014], [8.228, 1.413, 24.379], [10.712, 6.662, 22.62], [10.711, 3.162, 22.622], [7.944, 3.129, 20.223], [2.975, 4.911, 24.39], [1.68, 3.16, 24.014], [1.628, 1.339, 20.853], [1.403, 10.172, 18.762], [1.632, 8.518, 20.64], [8.227, 4.912, 24.377], [6.935, 3.16, 24.008], [4.284, 10.19, 18.932], [9.597, 4.911, 22.906], [2.911, 3.021, 20.24], [5.183, 5.212, 18.717], [8.045, 10.176, 20.29], [0.534, 1.411, 24.434], [1.056, 4.355, 17.265], [9.889, 3.386, 15.176], [5.788, 1.41, 24.44], [9.441, 3.03, 18.824], [4.184, 1.367, 20.733], [1.681, 10.16, 24.014], [0.533, 4.912, 24.436], [2.934, 6.664, 22.432], [7.105, 2.496, 18.356], [10.406, 4.969, 18.771], [9.242, 4.965, 20.676], [8.724, 2.706, 16.79], [10.71, 10.16, 22.623], [9.336, 1.383, 20.764], [6.611, 6.908, 18.67], [5.458, 10.16, 22.627], [6.934, 6.659, 24.007], [2.975, 1.414, 24.391], [5.787, 8.409, 24.439], [2.75, 10.241, 20.325], [9.598, 1.411, 22.906], [4.152, 8.468, 20.777], [2.932, 3.165, 22.431], [8.185, 6.664, 22.421], [7.928, 6.633, 20.29], [9.387, 10.098, 18.785], [2.975, 8.413, 24.388], [4.347, 8.41, 22.917], [6.766, 8.478, 20.548], [10.686, 8.407, 19.168], [5.787, 4.91, 24.439], [8.227, 8.412, 24.376], [6.744, 4.827, 20.13], [10.868, 1.582, 19.292], [7.827, 6.383, 16.787], [0.533, 8.409, 24.436], [5.458, 3.16, 22.627], [3.77, 4.979, 20.606], [6.934, 10.159, 24.008], [9.598, 8.41, 22.906], [8.013, 5.747, 14.922], [6.289, 5.069, 17.063], [9.314, 8.402, 20.772], [5.459, 6.66, 22.625], [4.345, 4.91, 22.918], [2.932, 10.167, 22.432], [10.633, 8.43, 17.152], [5.272, 3.854, 15.417], [8.772, 4.212, 13.962], [5.417, 8.546, 19.122], [6.769, 1.382, 20.526], [10.725, 10.308, 15.259], [2.198, 6.044, 12.46], [2.088, 0.979, 16.449], [1.235, 8.338, 11.924], [8.149, 2.729, 13.017], [10.395, 1.362, 17.2], [7.983, 8.614, 16.358], [3.243, 9.95, 15.477], [6.392, 10.005, 16.352], [6.728, 10.124, 18.664], [8.912, 4.81, 17.299], [3.414, 6.219, 13.937], [7.161, 0.772, 11.913], [2.392, 1.986, 18.465], [9.599, 9.876, 16.573], [5.402, 8.628, 17.145], [4.729, 3.15, 19.047], [5.507, 1.416, 18.963], [3.784, 10.628, 12.992], [7.323, 3.207, 15.409], [2.253, 5.623, 15.285], [1.085, 3.691, 19.905], [1.205, 6.498, 19.223]]}, "run_times": ["melt and quench of 2 cells with the learned potential PET-MAD, 64 runs (171 atoms): 2,318 to 5,538 s each on 4 vCPUs (AMD EPYC, Intel Xeon).", "r²SCAN relaxation, 128 runs (171 atoms): 137 to 704 s each on 16 vCPUs (AMD EPYC, Intel Xeon).", "HSE06 single point, 4 runs (171 atoms): 494 to 1,164 s each on 16 vCPUs (AMD EPYC, Intel Xeon)."]}